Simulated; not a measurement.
{"material": "amorphous SiO₂/largely crystalline HfO₂ with an oxide layer of 75% Tl and 25% Lu", "family": "dipole layers between amorphous silica and largely crystalline hafnia", "design": {"dopant": "Tl", "codopant": "Lu", "share": 25}, "added_cations_1e14_per_cm2": {"Lu": 1.81, "Tl": 5.44}, "method": "Learned potentials made this structure. NEP89 quenched the two films, and PET-MAD relaxed them, and then, with every mass set to 25 u, melted the middle of the stack at 5000 K, held it at 3200 K for 4.5 ps, cooled it to 1400 K in 9 ps and then to 100 K, and relaxed it. r²SCAN at 500 eV (PAW, Γ point, dipole correction) then relaxed it for up to 12 steps, towards 0.12 eV/Å. Atoms tagged 0 stayed where the potentials put them, and those tagged 2 moved as one body. The undoped stacks' and crystalline oxides' values were calculated beforehand in the DFT code, with the same PAW files. A threshold shift is the vacuum step of a blank, which is the same stack with a layer of HfO₂, less this stack's.", "check_against_measurements": "This method missed its check: for six elements, differences between mean shifts were 0.32 V off, where 0.25 was allowed and predicting no change gives 0.44. That supports a large change's direction, and not its size. The other quantities are unchecked. No measured shift was compared for Lu. No measured shift was compared for Tl.", "limits": "There is no silicon channel, gate metal or fixed charge, and the layer was put at the interface by hand. The potentials have no explicit long-range electrostatics. PET-MAD's energies favour large dipoles more than r²SCAN's do, so it probably exaggerates differences between layers. The slab's free faces can set its gap. The melt's height is fixed by an assumed volume for each oxide, which the added thickness mostly repeats.", "note": "This is one small glass. Its step scatters from glass to glass by 0.6 to 1.2 V, depending on the layer, so only the mean of many is a prediction. A state's shares are as the DFT code divides it among the atoms, and another division would give other shares.", "zero_of_the_shifts": "The blank only adds HfO₂ to HfO₂, which should shift nothing, yet its vacuum step lies 0.26 ± 0.05 V from that of the stack with no layer, for an unknown cause. So the zero of these shifts is unsure by about that much, and those from the blank were mostly more negative than the measured ones.", "threshold_shift_of_all_cells_V": {"mean": -0.872, "standard_error": 0.071, "cells": 125, "mean_from_the_stack_with_no_layer": -0.607}, "r2SCAN": {"vacuum_step_hafnia_less_silica_eV": -0.341, "slab_gap_eV": 2.941, "highest_filled_state_shares": {"Si": 0.0, "O": 0.75, "Hf": 0.04, "Tl": 0.21, "Lu": 0.0}, "lowest_empty_state_shares": {"Si": 0.01, "O": 0.28, "Hf": 0.03, "Tl": 0.62, "Lu": 0.06}, "threshold_shift_V": -1.751, "largest_force_left_eV_per_angstrom": 0.215, "dopants": {"Lu": {"effective_coordination_number": 4.46, "oxygen_bond_angstrom": 2.151, "share_of_its_oxygens_on_Si": 0.33, "share_of_its_oxygens_on_Hf": 0.67}, "Tl": {"effective_coordination_number": 3.23, "oxygen_bond_angstrom": 2.622, "share_of_its_oxygens_on_Si": 0.17, "share_of_its_oxygens_on_Hf": 0.83}}, "Si_O_Si_bridges": 46, "oxygens_on_one_Si": 4, "O_O_bonds": 0}, "structure_from_the_learned_potentials": {"cell_angstrom": [10.5, 10.5, 29.0], "elements": "Si O Si Si Si O O O O Si O O Si O O O O O Si O O Si O O Si Si O Si O Si O O O O Si O O Si O Si O O O Si Si O Si Si Si O Si O O O Si O O O O O O O O Si O O O O O Si O O O Hf Hf Hf Hf Hf Hf O Hf O Hf O O O O O Hf Hf O O O O Hf O O O Hf O O O O O Hf O O O O Hf Hf Hf Hf O O O O O O O O Hf O Hf O O O Hf O O O O Hf O O O O Hf O Hf O O Hf O Tl O Tl O O O Tl O Tl Tl Tl O Lu Lu", "tags": "11110110001110111110001100100110001001000111100100111100011001000011011112122121111121212221122221111212121121221211221111211221112211222222122211111111111111", "positions_angstrom": [[8.892, 8.536, 11.835], [9.092, 10.116, 11.954], [6.083, 7.56, 11.6], [2.262, 7.22, 9.412], [8.864, 7.868, 6.29], [10.196, 1.935, 11.743], [1.582, 5.911, 10.128], [5.533, 2.681, 6.627], [7.373, 4.471, 5.987], [2.384, 2.802, 8.843], [2.988, 10.107, 12.495], [9.241, 3.86, 10.259], [5.033, 4.738, 11.584], [10.433, 10.126, 8.518], [4.141, 9.824, 10.005], [8.717, 1.124, 9.749], [8.978, 8.144, 10.262], [3.331, 1.805, 9.674], [7.865, 7.432, 9.318], [9.747, 3.645, 5.338], [7.304, 3.575, 8.432], [9.928, 2.061, 5.719], [5.839, 6.041, 12.154], [7.81, 8.91, 16.866], [4.35, 5.27, 8.747], [6.373, 3.944, 7.138], [9.95, 7.725, 12.706], [0.784, 9.171, 7.506], [3.167, 4.187, 8.628], [1.916, 5.364, 11.629], [0.863, 4.172, 11.917], [6.188, 0.344, 5.609], [8.029, 0.079, 7.454], [1.421, 7.861, 8.192], [0.085, 3.237, 10.87], [2.064, 2.247, 7.38], [4.922, 0.519, 7.961], [6.011, 1.806, 12.088], [10.311, 8.581, 6.369], [8.949, 4.845, 6.12], [3.718, 6.763, 8.827], [1.718, 6.42, 12.782], [7.384, 8.157, 12.379], [8.526, 4.49, 8.971], [4.571, 0.78, 9.521], [1.906, 10.106, 6.823], [2.13, 1.106, 6.246], [8.865, 1.081, 11.362], [5.07, 1.144, 6.461], [5.334, 5.141, 7.479], [3.484, 9.194, 11.325], [4.747, 8.362, 12.077], [5.588, 3.39, 12.249], [7.932, 5.855, 9.544], [7.746, 10.481, 5.848], [3.649, 1.097, 5.663], [9.071, 6.394, 5.615], [5.257, 4.824, 10.0], [5.446, 0.936, 13.29], [9.815, 1.931, 7.348], [0.899, 1.515, 5.248], [5.696, 1.328, 10.55], [9.45, 4.824, 7.677], [9.256, 0.728, 8.286], [8.181, 7.773, 7.775], [7.981, 8.925, 5.408], [3.432, 4.832, 11.819], [7.651, 1.814, 12.121], [8.751, 1.072, 5.131], [0.642, 7.214, 13.695], [6.405, 7.775, 10.007], [1.007, 2.912, 9.619], [10.262, 9.456, 17.788], [7.024, 9.226, 23.44], [5.691, 8.013, 17.525], [8.774, 6.642, 22.341], [5.272, 1.39, 22.338], [2.758, 7.69, 18.755], [5.272, 6.64, 22.342], [10.06, 6.461, 17.994], [7.016, 5.366, 19.619], [8.958, 9.306, 19.948], [9.098, 0.21, 16.62], [5.262, 8.353, 15.55], [1.771, 0.021, 23.809], [8.717, 6.575, 20.184], [0.027, 5.233, 21.862], [9.798, 9.605, 15.143], [0.023, 9.229, 23.441], [1.772, 6.64, 22.345], [0.02, 10.483, 21.856], [1.714, 1.289, 20.255], [1.746, 6.475, 20.062], [3.521, 10.478, 21.854], [0.023, 3.977, 23.442], [7.024, 2.503, 22.05], [1.77, 2.827, 23.866], [5.357, 6.222, 20.243], [8.694, 7.959, 18.459], [8.89, 4.103, 19.636], [1.823, 7.673, 17.01], [8.774, 8.078, 23.868], [4.2, 9.182, 18.528], [5.272, 0.019, 23.811], [7.074, 10.41, 19.819], [0.024, 7.759, 22.05], [1.719, 3.681, 15.959], [8.622, 2.335, 16.462], [8.771, 0.019, 23.815], [3.409, 0.317, 19.583], [8.774, 1.391, 22.34], [3.523, 9.226, 23.439], [0.078, 0.009, 19.7], [1.773, 8.08, 23.869], [5.278, 0.939, 20.158], [6.691, 8.611, 19.198], [7.025, 10.476, 21.855], [3.522, 7.753, 22.053], [7.145, 6.507, 17.907], [8.629, 1.316, 20.24], [3.123, 1.56, 18.015], [1.4, 2.38, 17.4], [0.022, 2.511, 22.048], [8.314, 2.54, 18.505], [1.592, 8.34, 14.315], [7.024, 7.753, 22.051], [8.77, 5.269, 23.812], [1.222, 9.45, 15.936], [10.218, 1.524, 18.355], [4.212, 6.661, 17.733], [5.273, 2.827, 23.865], [3.519, 5.226, 21.859], [10.444, 5.368, 19.684], [0.636, 0.97, 16.132], [7.02, 5.227, 21.857], [3.522, 2.504, 22.051], [5.271, 5.268, 23.815], [3.522, 3.975, 23.442], [8.774, 2.828, 23.868], [1.77, 1.392, 22.337], [1.834, 9.38, 19.493], [5.273, 8.078, 23.865], [7.023, 3.975, 23.44], [1.773, 5.27, 23.821], [5.165, 2.619, 16.79], [2.384, 8.205, 10.681], [1.924, 1.831, 13.886], [6.572, 3.629, 18.643], [7.387, 0.747, 18.016], [0.026, 6.237, 14.824], [3.722, 4.296, 19.646], [0.916, 4.176, 18.385], [3.85, 6.414, 15.184], [8.778, 3.572, 14.465], [7.966, 7.249, 15.031], [2.931, 10.367, 15.48], [0.978, 5.616, 16.595], [4.369, 9.816, 14.149]]}, "structure_after_r2SCAN": {"cell_angstrom": [10.5, 10.5, 29.0], "elements": "Si O Si Si Si O O O O Si O O Si O O O O O Si O O Si O O Si Si O Si O Si O O O O Si O O Si O Si O O O Si Si O Si Si Si O Si O O O Si O O O O O O O O Si O O O O O Si O O O Hf Hf Hf Hf Hf Hf O Hf O Hf O O O O O Hf Hf O O O O Hf O O O Hf O O O O O Hf O O O O Hf Hf Hf Hf O O O O O O O O Hf O Hf O O O Hf O O O O Hf O O O O Hf O Hf O O Hf O Tl O Tl O O O Tl O Tl Tl Tl O Lu Lu", "tags": "11110110001110111110001100100110001001000111100100111100011001000011011112122121111121212221122221111212121121221211221111211221112211222222122211111111111111", "positions_angstrom": [[8.862, 8.645, 11.772], [9.156, 10.206, 11.936], [6.078, 7.633, 11.57], [2.3, 7.3, 9.421], [8.864, 7.868, 6.29], [10.256, 2.056, 11.774], [1.626, 6.08, 10.265], [5.533, 2.681, 6.627], [7.373, 4.471, 5.987], [2.384, 2.802, 8.843], [2.932, 10.07, 12.569], [9.287, 3.941, 10.266], [5.042, 4.876, 11.636], [10.433, 10.126, 8.518], [4.401, 9.962, 10.212], [8.777, 1.175, 9.75], [8.944, 8.214, 10.214], [3.296, 1.76, 9.65], [7.839, 7.449, 9.309], [9.747, 3.645, 5.338], [7.304, 3.575, 8.432], [9.928, 2.061, 5.719], [5.974, 6.11, 12.145], [7.827, 10.171, 16.971], [4.35, 5.27, 8.747], [6.373, 3.944, 7.138], [9.875, 7.773, 12.634], [0.784, 9.171, 7.506], [3.167, 4.187, 8.628], [1.929, 5.594, 11.793], [0.866, 4.372, 11.972], [6.188, 0.344, 5.609], [8.029, 0.079, 7.454], [1.421, 7.861, 8.192], [0.141, 3.371, 10.926], [2.064, 2.247, 7.38], [4.922, 0.519, 7.961], [6.068, 1.976, 11.983], [10.311, 8.581, 6.369], [8.949, 4.845, 6.12], [3.718, 6.763, 8.827], [1.689, 6.679, 12.952], [7.338, 8.353, 12.289], [8.524, 4.507, 8.979], [4.638, 0.871, 9.527], [1.906, 10.106, 6.823], [2.13, 1.106, 6.246], [8.943, 1.191, 11.371], [5.07, 1.144, 6.461], [5.334, 5.141, 7.479], [3.537, 9.261, 11.374], [4.689, 8.285, 12.071], [5.598, 3.521, 12.278], [7.913, 5.873, 9.531], [7.746, 10.481, 5.848], [3.649, 1.097, 5.663], [9.071, 6.394, 5.615], [5.205, 4.873, 10.042], [5.448, 1.049, 13.108], [9.815, 1.931, 7.348], [0.899, 1.515, 5.248], [5.758, 1.636, 10.405], [9.45, 4.824, 7.677], [9.256, 0.728, 8.286], [8.181, 7.773, 7.775], [7.981, 8.925, 5.408], [3.463, 5.084, 11.981], [7.693, 1.924, 12.062], [8.751, 1.072, 5.131], [0.457, 7.394, 13.78], [6.373, 7.794, 9.963], [1.057, 3.003, 9.678], [10.258, 10.495, 17.846], [6.927, 10.4, 23.529], [5.538, 8.971, 17.717], [8.677, 7.816, 22.43], [5.175, 2.565, 22.427], [2.619, 8.741, 18.88], [5.175, 7.814, 22.431], [9.903, 7.535, 18.061], [6.938, 6.491, 19.741], [8.874, 10.465, 20.016], [9.116, 1.39, 16.747], [5.328, 9.069, 15.705], [1.674, 1.195, 23.898], [8.624, 7.744, 20.275], [-0.07, 6.408, 21.95], [9.741, 10.844, 15.178], [-0.074, 10.403, 23.529], [1.675, 7.815, 22.434], [-0.078, 11.657, 21.945], [1.643, 2.426, 20.283], [1.614, 7.549, 20.173], [3.424, 11.652, 21.943], [-0.074, 5.151, 23.531], [6.927, 3.678, 22.139], [1.673, 4.001, 23.955], [5.272, 7.404, 20.3], [8.607, 9.111, 18.533], [8.753, 5.242, 19.869], [1.675, 8.638, 17.185], [8.677, 9.252, 23.956], [4.077, 10.198, 18.66], [5.175, 1.193, 23.9], [7.009, 11.589, 19.894], [-0.073, 8.933, 22.139], [1.975, 4.742, 16.304], [8.715, 3.501, 16.566], [8.674, 1.194, 23.904], [3.354, 1.351, 19.724], [8.677, 2.565, 22.429], [3.426, 10.401, 23.528], [0.039, 1.07, 19.808], [1.676, 9.255, 23.958], [5.194, 2.055, 20.246], [6.623, 9.799, 19.23], [6.928, 11.651, 21.944], [3.425, 8.927, 22.142], [7.07, 7.624, 18.01], [8.542, 2.491, 20.333], [3.165, 2.544, 18.12], [1.427, 3.397, 17.633], [-0.075, 3.685, 22.136], [8.332, 3.725, 18.614], [1.006, 8.614, 14.658], [6.927, 8.928, 22.14], [8.673, 6.443, 23.901], [1.03, 10.251, 15.964], [10.142, 2.536, 18.444], [4.055, 7.62, 17.888], [5.176, 4.001, 23.954], [3.422, 6.4, 21.948], [10.303, 6.498, 19.783], [0.809, 1.958, 16.336], [6.923, 6.402, 21.946], [3.425, 3.678, 22.14], [5.174, 6.442, 23.903], [3.424, 5.149, 23.531], [8.677, 4.002, 23.957], [1.673, 2.567, 22.426], [1.747, 10.43, 19.694], [5.176, 9.252, 23.954], [6.926, 5.149, 23.529], [1.676, 6.444, 23.91], [5.283, 3.419, 16.991], [2.436, 8.434, 10.54], [2.131, 2.757, 14.335], [6.541, 4.782, 18.705], [7.298, 1.998, 18.109], [-0.18, 6.333, 14.837], [3.665, 5.45, 19.718], [0.641, 5.203, 18.473], [4.234, 6.704, 15.526], [8.495, 4.547, 14.374], [8.013, 8.717, 15.093], [2.766, 10.933, 15.375], [0.834, 6.578, 16.709], [4.268, 10.218, 14.196]]}, "run_times": ["melt and quench of 2 cells with the learned potential PET-MAD, 64 runs (158 atoms): 1,978 to 5,809 s each on 4 vCPUs (AMD EPYC, Intel Xeon).", "r²SCAN relaxation, 126 runs (158 atoms): 113 to 1,008 s each on 16 vCPUs (AMD EPYC, Intel Xeon).", "HSE06 single point, 3 runs (158 atoms): 393 to 486 s each on 16 vCPUs (AMD EPYC)."]}